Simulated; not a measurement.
{"formula": "Ce2N2Se", "space_group": "P-3m1", "property": "vacancy", "of": {"defect": "N vacancy", "charge": 0}, "method": {"name": "r²SCAN supercell, relaxed in a fixed cell", "program": "dft", "known_error": "In 25 pure metals the vacancy's energy was 0.3 eV from the measured one on average and up to 1.1 eV off, and five vacancies other than O's in compounds with a gap were 0.2 to 1.1 eV too low; no alloy or metallic compound was checked, and of magnetic compounds only two oxides, whose O vacancies were 0.3 and 0.9 eV too high."}, "notes": ["It is in a supercell of 60 atoms that repeats every 10.5 Å.", "Without a U, a semilocal functional misjudges the 4f shell of Ce. So a vacancy that changes the number of 4f electrons may be 1 eV or more off, and in an oxide one that adds to them is probably too cheap.", "In the compound the chemical potential of N is at most its element's, and wherever it is lower, the vacancy costs less by as much.", "This functional tends to spread electrons that may really be localised, with a distortion and a deep level, and no starting structure was made to localise a single one.", "Only the neutral defect was calculated, though in a crystal with a gap a charged one may cost less.", "The remaining notes are on the crystal's structure and ground state.", "The gap in r²SCAN is typically 20 to 30% too narrow, by our tests."], "values": {"formation_energy_with_its_atom_put_in_its_element_eV": 1.53, "the_same_with_no_atom_moved_eV": 2.94, "element_as": "N₂ molecules", "change_of_net_moment_muB": null}, "structure": {"cell": {"a": 3.929, "c": 6.984}, "sites": [["Ce", "2d", "1/3", "2/3", 0.2972], ["N", "2d", "1/3", "2/3", 0.6239], ["Se", "1a", 0, 0, 0]], "relaxed_in": "r²SCAN", "starting_structure": "a calculated one from the Materials Project"}, "ground_state": {"method": "r²SCAN", "program": "dft", "energy_above_hull_meV_per_atom": 0, "magnetic_order": "none"}, "notes_on_the_results": {"notes": ["Relaxing moves the nearest atoms: 4 Ce by 0.21 Å outwards on average.", "It has no moment in this cell, where both spins share an odd number of electrons equally, though a lone vacancy would have at least one unpaired. A state with 3.0 μB lies 0.23 eV lower in this cell. It was set aside, since it lies higher once each has its estimated correction for band filling. That estimate is rough for such a vacancy, so its moment is unsure. The crystal's gap in r²SCAN is 1.10 eV, and the vacancy leaves 3.0 electrons in the conduction band or near it. Electrons or holes crowd the band of so small a cell, and an estimate of that, 0.56 eV, has been taken off the energy. Even so, the vacancy's energy can lie 0.5 eV from a lone one's.", "A learned potential (PET-OMat) gave DFT its first guess, and found no other low minimum by pushing the atoms around this vacancy."]}, "run_times": {"this_property": ["The learned potential PET-OMat, relaxations of a supercell with a vacancy (59 atoms, 1 defect position): 21 s on 16 vCPUs (Intel Xeon).", "r²SCAN relaxation in a fixed cell, 3 runs (9 k-points): from 28 s (60 atoms, 4 steps) to 57 s (59 atoms, spin-polarised, 4 steps) on 16 vCPUs (AMD EPYC), summing to 1.9 min.", "r²SCAN single point, 4 runs (59 atoms): from 22 s (9 k-points) to 45 s (9 k-points, spin-polarised) on 16 vCPUs (AMD EPYC), summing to 2.5 min.", "r²SCAN single point, 2 runs (5 atoms): 5 s (108 k-points) and 6 s (324 k-points) on 4 vCPUs (AMD EPYC).", "Together these used 78 vCPU-minutes.", "Its runs, timed or not, include those on the perfect crystal, but not any shared ones behind its element's energy."]}}